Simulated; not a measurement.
{"formula": "YOI", "space_group": "P4/nmm", "property": "relaxed structure and formation energy", "method": {"name": "r²SCAN+rVV10", "program": "dft", "known_error": "On layered crystals in our tests, it missed measured formation enthalpies by 0.08 eV per atom and volumes by 1.9% on average. Its competing phases and elements may have used any of our builds. Put on one zero, their energies agreed within 0.13 meV per atom in nine of ten, but about one magnetic run in fifty ended in another state."}, "notes": ["A learned potential took the relaxation's first steps, and DFT finished it. No distortion of lower symmetry was looked for, except any that an order of spins or orbitals brings, so the crystal may be unstable against one.", "The values with spin–orbit coupling rest on a further run, with no atom moved. All the others leave it out.", "The hull is built from a list of measured and predicted phases of these elements, in the same method. Most of those were relaxed by a learned potential and then loosely by DFT, which in a few left the potential's cell as it was.", "In our tests the cohesive energies of 22 transition metals missed by 0.4 eV per atom on average, and a compound carries its elements' errors in proportion.", "The formation energy is relative to hcp Y (ferromagnetic in r²SCAN+rVV10, unlike the real metal; the moments lower that metal by about 40 meV per Y atom), O₂ molecules and solid I₂.", "The relaxed crystal is itself among the listed phases, one from the Materials Project.", "The gap in r²SCAN+rVV10 is typically 20 to 30% too narrow, by our tests.", "With spin–orbit coupling a gap in r²SCAN+rVV10 is usually too narrow, so it needn't be nearer the real one than the gap without."], "structure": {"origin_choice": 2, "cell": {"a": 3.922, "c": 9.196}, "sites": [["Y", "2c", 0.25, 0.25, 0.118], ["O", "2a", 0.75, 0.25, 0], ["I", "2c", 0.25, 0.25, 0.6762]], "relaxed_in": "r²SCAN+rVV10", "before_relaxation": {"source": "a calculated one from the Materials Project", "space_group": "P4/nmm", "origin_choice": 2, "cell": {"a": 3.939, "c": 9.486}, "sites": [["Y", "2c", 0.25, 0.25, 0.1141], ["O", "2a", 0.75, 0.25, 0], ["I", "2c", 0.25, 0.25, 0.6847]]}}, "values": {"formation_energy_eV_per_atom": -3.046, "energy_above_hull_meV_per_atom": 0, "cohesive_energy_eV_per_atom": 5.93, "band_gap_eV": 3.84, "gap_is_direct": false, "least_direct_gap_eV": 4.17, "density_g_per_cm3": 5.44, "volume_Å3_per_atom": 23.58, "magnetic_order": "none", "formation_energy_with_spin_orbit_eV_per_atom": -3.037, "band_gap_with_spin_orbit_eV": 3.59, "least_direct_gap_with_spin_orbit_eV": 3.85, "dimensions_of_bonding": 2, "is_polar": false, "nearest_neighbours_Å": {"Y–O": 2.24, "Y–I": 3.36}, "neighbours": {"Y": "4 O at 2.24 Å and 4 I at 3.36 Å [YO₄I₄ square antiprism; 1 more I at 4.06 Å]", "O": "4 Y at 2.24 Å", "I": "4 Y at 3.36 Å"}, "shortest_distances_of_other_pairs_Å": {"Y–Y": 3.52}, "lowest_mixture_of_other_formulas": [{"formula": "Y3O4I", "space_group": "Cmcm", "share_of_atoms": 0.667, "formation_energy_eV_per_atom": -3.575, "structure_is_by_analogy": true}, {"formula": "YI3", "space_group": "R-3", "share_of_atoms": 0.333, "formation_energy_eV_per_atom": -1.624, "structure_is_from": "the Materials Project"}], "energy_above_that_mixture_meV_per_atom": -121}, "notes_on_the_results": {"notes": ["Through its 4 O and 4 I, Y shares faces with 4 Y, edges with 4 Y, and corners with 4 Y.", "The strongest bonds, judged by their lengths, form layers, and the shortest contact between those is I–I at 4.26 Å.", "Learned potentials relaxed some other structures of this formula and put them higher, and DFT didn't calculate them, so one may still be lower. The nearest are in space groups C2/m and R-3m, and are estimated to lie about 30 and 80 meV per atom higher.", "No moments survive from a start with parallel spins.", "The band gap is indirect, from a point near k = (0.33, 0, 0) to a point near k = (0.44, 0.42, 0.06). The least direct gap lies at Γ. Here k is in the reciprocal axes of the conventional cell."]}, "run_times": {"relaxation_and_ground_state": ["r²SCAN+rVV10 single point, 2 runs (6 atoms): 3 s (75 k-points) and 6 s (64 k-points, spin-polarised) on 4 vCPUs (AMD EPYC).", "r²SCAN+rVV10 relaxation, 2 runs (6 atoms): 5 s (256 k-points, 2 steps) and 11 s (64 k-points, 7 steps) on 4 vCPUs (AMD EPYC).", "r²SCAN+rVV10 single point with band energies, 3 runs (6 atoms, 64 k-points): from 4 s (bands at 10 k-points) to 10 s (bands at 63 k-points) on 4 vCPUs (AMD EPYC), summing to 19 s.", "r²SCAN+rVV10+SOC single point with band energies (6 atoms, 75 k-points, bands at 13 k-points): 8 s on 4 vCPUs (AMD EPYC).", "r²SCAN+rVV10+SOC single point with band energies (6 atoms, 75 k-points, with a search for the band edges over many further k-points): 7 s on 16 vCPUs (AMD EPYC).", "Together these used 5.3 vCPU-minutes."]}}